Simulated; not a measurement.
{"material": "amorphous Hf₆₁Ta₃₁Ba₈ oxide", "nominal_atomic_percent": {"Ba": 2.6, "Hf": 19.84, "O": 67.48, "Ta": 10.08}, "how_its_cells_were_made": "The learned potential PET-MAD-S 1.6 cooled 6 melts of about 100 atoms (starting temperature 4400 to 4500 K) at 97 to 99 K/ps, with its pressure corrected to DFT's, to 45% of their starting temperature, and then to 300 K in a few ps. VASP, in r²SCAN+rVV10 without spin, then relaxed each glass's atoms and volume at 0 K. Springs kept the hot anions from pairing. So fast a quench leaves more disorder than a real glass has, and the composition may really crystallise or unmix.", "cell": "Number 4 of 6. One cell's values scatter about the glass's.", "atoms_in_the_cell": {"Ba": 3, "Hf": 20, "O": 68, "Ta": 10}, "structure": {"method": "A learned potential's quench, last relaxed in r²SCAN+rVV10 by our DFT code.", "cubic_cell_side_angstrom": 11.108, "positions_angstrom": {"Ba": [[4.23, 4.43, 8.93], [10.43, 2.74, 7.27], [2.29, 3.97, 2.24]], "Hf": [[0.99, 5.58, 5.84], [9.08, 3.66, 4.18], [8.77, 10.27, 7.25], [10.1, 6.07, 1.59], [6.24, 5.47, 4.82], [1.45, 7.86, 0.61], [10.82, 5.65, 9.31], [10.37, 8.88, 4.55], [7.69, 4.69, 10.17], [5.37, 0.27, 6.21], [6.97, 8.7, 5.43], [2.69, 7.96, 8.68], [6.35, 9.95, 0.26], [8.45, 6.2, 7.28], [5.79, 7.86, 8.49], [7.85, 8.05, 2.41], [5.11, 1.14, 2.98], [9.46, 2.77, 0.93], [2.01, 0.52, 4.39], [2.42, 8.61, 5.81]], "O": [[3.57, 10.78, 3.19], [3.32, 10.71, 5.9], [0.4, 2.91, 0.72], [1.03, 1.29, 2.86], [0.65, 7.47, 5.12], [0.68, 3.89, 9.33], [2.98, 3.07, 10.71], [6.89, 6.12, 8.78], [6.96, 0.44, 2.9], [9.59, 9.8, 9.12], [3.2, 2.23, 4.13], [9.94, 4.31, 2.43], [4.83, 9.5, 10.08], [1.2, 1.2, 6.08], [3.66, 1.85, 6.92], [1.36, 6.78, 9.82], [9.0, 8.17, 6.18], [0.71, 9.46, 1.53], [9.77, 4.98, 10.95], [6.05, 0.94, 7.95], [8.1, 6.56, 1.13], [4.72, 0.04, 0.96], [9.07, 1.96, 2.79], [2.08, 4.05, 6.94], [1.02, 6.2, 1.61], [8.78, 2.66, 10.11], [7.41, 10.91, 5.7], [1.78, 0.56, 0.29], [1.0, 1.27, 8.73], [2.22, 9.2, 10.3], [7.23, 4.28, 3.46], [7.11, 8.52, 10.02], [8.12, 4.97, 5.68], [9.27, 7.13, 9.07], [6.46, 6.93, 6.47], [2.18, 6.94, 7.03], [7.64, 3.7, 0.96], [5.54, 1.61, 4.85], [4.98, 2.81, 1.92], [10.68, 5.85, 7.29], [8.7, 0.99, 8.0], [8.26, 9.4, 3.94], [1.2, 9.78, 4.55], [8.29, 9.39, 0.9], [3.19, 8.44, 1.61], [5.41, 9.72, 4.67], [6.9, 9.33, 7.46], [9.93, 10.58, 5.68], [8.93, 4.65, 8.5], [9.99, 0.76, 0.52], [10.48, 7.72, 0.2], [5.04, 5.39, 3.1], [2.49, 4.81, 4.61], [8.83, 1.95, 5.21], [3.57, 7.87, 4.33], [1.76, 9.71, 7.58], [3.44, 0.49, 9.16], [10.78, 4.27, 5.04], [6.48, 3.33, 9.26], [4.17, 8.6, 7.34], [4.21, 6.94, 9.36], [6.81, 7.23, 3.96], [9.75, 7.49, 3.06], [5.74, 5.14, 0.14], [10.11, 10.67, 3.13], [7.04, 0.52, 10.62], [5.91, 8.82, 1.99], [4.92, 4.4, 5.99]], "Ta": [[9.04, 8.54, 10.31], [3.39, 10.67, 10.73], [8.56, 0.43, 4.03], [3.35, 3.45, 5.67], [7.34, 1.63, 9.18], [1.36, 2.4, 10.31], [2.27, 0.48, 7.5], [6.02, 4.38, 1.81], [0.18, 0.12, 1.64], [4.27, 8.99, 3.04]]}}, "density": {"method": "The volume that VASP's r²SCAN+rVV10 gave after the learned potential's quench.", "known_error": "It was 4% from the measured density (root mean square) in 45 oxide glasses and dense films.", "g_per_cm3": 8.33}, "thermal_conductivity": {"method": "Calculated by the harmonic theory of Allen and Feldman, in r²SCAN+rVV10 without spin, by our plane-wave PAW DFT code. That relaxed the cell's atoms again at its volume, to 0.003 eV/Å, and found its force constants by perturbation theory, at 500 eV and Γ. They were interpolated to 4×4×4 wavevectors, with the long-ranged forces of the Born charges. A mode's diffusivity sums its couplings to the others by the heat flux, and we gave that sum's delta function a Gaussian's standard deviation of 1.1 meV, which is four spacings of the lower half of the modes. The modes have Bose–Einstein statistics, and the structure is frozen at every temperature. Anharmonicity, the long free paths of sound waves, any electrons' heat and a film's interfaces are left out.", "known_error": "It usually reads low, and it failed its check on films. For about 55 bulk oxide glasses at room temperature, it gave a median 0.8 of the measured value, and 0.65 to 1.1 for eight in ten. About a quarter of those were measured as diffusivities, which we multiplied by our own heat capacities. For 19 oxide and nitride films the median was 0.8 too, but that range was 0.5 to 1.6, and it predicted the changes between one laboratory's films no better than assuming none. In–Zn and In–Ga–Zn oxides read 0.45 to 0.75, and no oxide of Hf or Zr could be checked. Other temperatures are nearly unchecked, and the cold values can be much lower still, as Si₃N₄'s was at 100 K.", "at_300_k_w_per_m_k": 0.709, "along_x_y_and_z_at_300_k_w_per_m_k": [0.652, 0.703, 0.772], "by_temperature_w_per_m_k": {"100 K": 0.373, "150 K": 0.494, "200 K": 0.588, "250 K": 0.658, "300 K": 0.709, "400 K": 0.775, "500 K": 0.813, "600 K": 0.836}}, "dielectric_response": {"method": "Perturbation theory in r²SCAN+rVV10 by our DFT code, on a shifted 2×2×2 mesh, with the ions' part from the harmonic modes at Γ. One soft mode can dominate that part in a cell.", "known_error": "These weren't themselves checked against measurements. In 356 oxide cells both constants were a median 2% above those of a method in VASP, whose static constant erred by about 25% against measured oxides. That one was 1.6 to 1.8 times too high for five of nine films with much La or Zr, and only 0.4 to 0.6 of the four highest measured constants, those of Nb₂O₅, SrTa₂O₆, LaLuO₃ and a bismuth borate.", "electronic_dielectric_constant": 4.12, "static_dielectric_constant": 19.5, "mean_born_charges_e": {"Ba": 2.93, "Hf": 5.0, "O": -2.42, "Ta": 5.59}}, "run_times": ["r²SCAN+rVV10 relaxation, perturbation theory with a field and Allen–Feldman sums in our DFT code (101 atoms): 743 s on 16 vCPUs (AMD EPYC)."]}